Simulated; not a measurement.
{"formula": "Ca2Co2Sn2C", "space_group": "C2/m", "property": "plasma frequency and Fermi velocity", "method": {"name": "r²SCAN", "program": "The DFT code and BoltzTraP2 26.3.1", "known_error": "In our tests on 28 metals, its plasma frequencies missed the measured ones by 13% in the median and were mostly too high, most of all in the magnets Fe and FeSn, at 1.7 and 2.6 times the measured."}, "notes": ["BoltzTraP2 interpolated the bands from 1507 irreducible k-points. The sums over the Fermi surface are at 300 K, without spin–orbit coupling. The plasma frequency is Drude's, unscreened. All electrons are taken to have one mean free path λ, which isn't calculated. Correlations that make electrons heavier are left out.", "These are the figures of the magnetic order that is given, and can change much with that order.", "The remaining notes are on the crystal's structure and ground state.", "r²SCAN puts the magnetic metals Cr, Fe and Co too low in energy beside many of their compounds, so one that has been made can seem unstable, most of all where that element is among its competing phases.", "r²SCAN can give a metal moments that are too large, or that the real one lacks, and can choose the wrong order."], "structure": {"cell": {"a": 11.328, "b": 4.249, "c": 7.278, "beta": 129.07}, "sites": [["Ca", "4i", 0.4466, 0, 0.1726], ["Co", "4i", 0.1802, 0, 0.2688], ["Sn", "4i", 0.1678, 0, 0.6097], ["C", "2a", 0, 0, 0]], "relaxed_in": "r²SCAN", "starting_structure": "a calculated one from the Alexandria database"}, "values": {"plasma_frequency_eV": 2.83, "rms_fermi_velocity_1e5_m_per_s": 4.03, "resistivity_times_mean_free_path_1e-16_ohm_m2": 26.3, "lowest_plasma_frequency_eV": 1.65, "highest_plasma_frequency_eV": 3.86, "resistivity_times_mean_free_path_along_best_axis_1e-16_ohm_m2": 14.0, "resistivity_times_mean_free_path_along_worst_axis_1e-16_ohm_m2": 67.1}, "ground_state": {"method": "r²SCAN", "program": "dft", "energy_above_hull_meV_per_atom": 147, "magnetic_order": "antiferromagnetic"}, "notes_on_the_results": {"notes": ["The plasma frequency is 3.86 eV along b, 2.54 normal to the bc plane and 1.65 along c, with a root mean square of 2.83. On their own k-mesh, these sums have 0.37 states per eV and atom at the Fermi level.", "The resistivity times λ is 14.0 × 10⁻¹⁶ Ω m² along b, 36.0 at 3° from the normal to the bc plane and 67.1 at 3° from c, with a harmonic mean of 26.3."]}, "run_times": {"this_property": ["r²SCAN single point with band energies, 9 runs (14 atoms, 336 k-points, spin-polarised): from 44 s (bands at 84 k-points) to 2.4 min (bands at 502 k-points) on 16 vCPUs, summing to 9.7 min.", "BoltzTraP2, band interpolation and Boltzmann transport, 4 runs (14 atoms, 16 bands): from 2 s (84 irreducible k-points) to 13 s (1,507 irreducible k-points) on 4 vCPUs (AMD EPYC), summing to 22 s.", "Together these used 2.6 vCPU-hours."]}}